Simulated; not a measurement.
{"formula": "LiWMoO3(PO4)2", "space_group": "Cm", "property": "magnetic ground state among collinear orders", "method": {"name": "r²SCAN+U (U = 3 eV on W and 2.7 eV on Mo)", "program": "dft", "known_error": "On oxides and halides with a U in our tests, it told rightly whether a magnet has a net moment or is an antiferromagnet in 158 of 184, missed measured ordered moments by 0.3 μB on average, and gave an order to 10 of 11 that really have none. Its competing phases and elements may have used any of our builds. Put on one zero, their energies agreed within 0.13 meV per atom in nine of ten, but about one magnetic run in fifty ended in another state."}, "notes": ["The moments are spins alone, and a site's is that within a sphere whose radius is about 0.4 of its atom's shortest bond. That holds only a third to three quarters of a 4d or 5d ion's spin.", "A label such as O7 counts that element's sites, in the structure's order.", "The values with spin–orbit coupling rest on a further run, with no atom moved and the spins started along c. All the others leave it out.", "The gap in r²SCAN+U may be too narrow, but a U on Mo or W can also open a gap in a crystal that is really a metal.", "A U can give moments to a compound with one d electron that really has none, as it does the metal SrVO₃, and VO₂, whose ions really pair."], "caution": "Some of these results are doubtful; see the notes after them.", "values": {"magnetic_order": "antiferromagnetic", "kind_of_order_is_decided_in_this_method": true, "net_moment_μB_per_formula_unit": 0.0, "site_moments_μB": {"Mo": [0.42, -0.42], "O7": [0.09, -0.09]}, "with_spin_orbit": {"sizes_of_spin_moments_μB": {"Mo": 0.42}}, "without_it_on_the_same_k_points": {"sizes_of_spin_moments_μB": {"Mo": 0.42}}, "list_of_orders": [{"order": "the ground state's order (spins opposed in none of the Mo–Mo pairs at 5.19 Å and all at 7.75 Å)", "energy_meV_per_magnetic_atom": -1.7}, {"order": "spins opposed in half of the Mo–Mo pairs at 5.19 Å and none at 7.75 Å", "energy_meV_per_magnetic_atom": -1.5}, {"order": "spins opposed in half of the Mo–Mo pairs at 5.19 Å and all at 7.75 Å", "energy_meV_per_magnetic_atom": -1.5}, {"order": "spins opposed in all of the Mo–Mo pairs at 5.19 Å and none at 7.75 Å", "energy_meV_per_magnetic_atom": -1.1}, {"order": "parallel spins", "energy_meV_per_magnetic_atom": 0}]}, "structure": {"cell": {"a": 8.18, "b": 6.383, "c": 7.75, "beta": 102.42}, "sites": [["Li", "2a", 0, 0, 0], ["W", "2a", 0.3348, 0, 0.7672], ["Mo", "2a", 0.6448, 0, 0.208], ["P", "2a", 0.2361, 0, 0.3134], ["P", "2a", 0.7401, 0, 0.6527], ["O", "2a", 0.1539, 0, 0.845], ["O", "2a", 0.2264, 0, 0.51], ["O", "2a", 0.4158, 0, 0.2949], ["O", "2a", 0.4811, 0, 0.9752], ["O", "2a", 0.5596, 0, 0.6658], ["O", "2a", 0.7613, 0, 0.462], ["O", "2a", 0.8093, 0, 0.1097], ["O", "4b", 0.1334, 0.185, 0.2171], ["O", "4b", 0.3378, 0.3095, 0.7491]], "relaxed_in": "r²SCAN+U (U = 3 eV on W and 2.7 eV on Mo)", "starting_structure": "a calculated one from the Materials Project"}, "ground_state": {"method": "r²SCAN+U", "program": "dft", "energy_above_hull_meV_per_atom": 0}, "notes_on_the_results": {"notes": ["By their coarse meshes of k-points, the list's energies can be several meV off.", "Spins are parallel out to 6.38 Å, and opposed in all of the Mo–Mo pairs at 7.75 Å and in none at 8.18 Å. The spins form alternating (001) layers, 7.6 Å apart.", "This is the lowest state found from seven collinear starts. The list's distances and energies, per Mo, are from rougher runs with fewer k-points, on the structure relaxed from parallel spins. With the full k-points, and relaxed only where that promised a gain, this state lies 1.7 meV per Mo below parallel spins. Relaxing this order promised next to no gain, so its structure is the one to which the parallel start relaxed. The list leaves out further states, from +0.5 up.", "The electrons with a U may settle in several states, and this is the lowest that a search found in this cell."]}}